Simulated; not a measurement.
{"formula": "Li2ScInCl6", "space_group": "R-3", "property": "effective masses", "method": {"name": "r²SCAN+rVV10 without spin–orbit coupling or phonons, as the bare bands' conductivity masses, averaged over each edge's carriers at 300 K", "program": "The DFT code and BoltzTraP2 26.3.1", "known_error": "In our tests against HSE06 with spin–orbit coupling, r²SCAN's mean masses were 8% off for the electrons of 12 semiconductors and 13% off for the holes of nine, which were mostly too light."}, "notes": ["A carrier's mass is the harmonic mean over directions.", "The distance to the next band is the least at one k-point, among the states within 0.1 eV of the edge.", "Coordinates of k are in the reciprocal axes of the conventional cell.", "The remaining notes are on the crystal's structure and ground state.", "The gap of a halide in r²SCAN+rVV10 is typically 25 to 35% too narrow, by our tests."], "values": {"electron_mass_mₑ": 2.5, "electron_masses_by_direction_mₑ": {"in the ab plane": 2.7, "along c": 2.1}, "electron_density_of_states_mass_mₑ": 6.0, "effective_density_of_conduction_states_at_300_K_per_cm3": 3.7e+20, "conduction_bottom_at": "zone-boundary point k = (0.5, 0, 0.5)", "distance_to_the_next_conduction_band_eV": 0.03, "hole_mass_mₑ": 1.1, "hole_masses_by_direction_mₑ": {"in the ab plane": 1.8, "along c": 0.65}, "hole_density_of_states_mass_mₑ": 1.2, "effective_density_of_valence_states_at_300_K_per_cm3": 3.2e+19, "valence_top_at": "zone-boundary point k = (0, 0, 1.5)", "distance_to_the_next_valence_band_eV": 1.29}, "structure": {"cell": {"a": 6.329, "c": 22.279}, "sites": [["Li", "6c", 0, 0, 0.3295], ["Sc", "3a", 0, 0, 0], ["In", "3b", 0, 0, 0.5], ["Cl", "18f", -0.0017, 0.3243, 0.0628]], "relaxed_in": "r²SCAN+rVV10", "starting_structure": "a calculated one from the Alexandria database"}, "ground_state": {"method": "r²SCAN+rVV10", "program": "dft", "energy_above_hull_meV_per_atom": 24, "magnetic_order": "none"}, "run_times": {"this_property": ["r²SCAN+rVV10 single point with band energies (10 atoms, 49 k-points, bands at 43 k-points): 11 s on 4 vCPUs (Intel Xeon).", "r²SCAN+rVV10 single point with band energies, 4 runs (10 atoms, 49 k-points): from 8 s (bands at 263 k-points) to 12 s (bands at 320 k-points) on 16 vCPUs (Intel Xeon), summing to 40 s.", "BoltzTraP2, band interpolation and Boltzmann transport (10 atoms, 4 bands, 553 irreducible k-points): 4 s on 4 vCPUs (AMD EPYC).", "Together these used 12 vCPU-minutes."]}}